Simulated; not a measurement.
{"material": "amorphous Hf₇₃Ti₂₇ oxide", "nominal_atomic_percent": {"Hf": 24.33, "O": 66.67, "Ti": 9.0}, "how_its_cells_were_made": "The learned potential PET-MAD-S 1.6 cooled 6 melts of about 100 atoms (starting temperature 4300 to 4500 K) at 94 to 99 K/ps, with its pressure corrected to DFT's, to 45% of their starting temperature, and then to 300 K in a few ps. VASP, in r²SCAN+rVV10 without spin, then relaxed each glass's atoms and volume at 0 K. Springs kept the hot anions from pairing. So fast a quench leaves more disorder than a real glass has, and the composition may really crystallise or unmix.", "cell": "Number 6 of 6. One cell's values scatter about the glass's.", "atoms_in_the_cell": {"Hf": 24, "O": 66, "Ti": 9}, "structure": {"method": "A learned potential's quench, last relaxed in r²SCAN+rVV10 by our DFT code.", "cubic_cell_side_angstrom": 10.532, "positions_angstrom": {"Hf": [[1.78, 10.36, 0.14], [3.89, 5.56, 3.5], [1.74, 8.51, 3.58], [9.99, 7.08, 9.37], [4.37, 10.47, 8.72], [6.45, 0.68, 1.75], [1.66, 1.87, 7.9], [3.89, 7.9, 1.0], [8.47, 3.19, 2.67], [7.11, 4.44, 5.96], [7.49, 1.6, 7.77], [4.75, 2.34, 3.92], [9.6, 1.84, 10.35], [0.56, 0.86, 2.92], [10.06, 4.4, 7.96], [7.0, 6.64, 1.36], [3.51, 2.56, 0.96], [9.55, 8.83, 1.36], [1.46, 3.99, 4.96], [9.37, 1.96, 5.39], [7.13, 9.33, 9.7], [4.2, 4.23, 6.73], [0.46, 5.02, 1.48], [1.61, 6.87, 6.54]], "O": [[3.71, 6.51, 10.12], [6.58, 8.57, 6.03], [4.11, 9.3, 7.0], [6.57, 2.28, 3.13], [7.81, 2.09, 0.98], [1.79, 4.75, 3.08], [9.29, 0.64, 6.99], [5.66, 0.12, 10.41], [8.05, 3.07, 9.28], [8.31, 3.52, 4.62], [5.95, 3.09, 7.09], [7.85, 9.86, 1.07], [10.5, 9.33, 3.08], [2.91, 7.11, 2.66], [4.03, 3.7, 2.58], [3.27, 9.19, 9.87], [1.28, 0.08, 6.82], [6.57, 5.58, 10.05], [0.28, 2.95, 9.15], [7.34, 1.14, 5.67], [0.15, 8.92, 10.05], [2.45, 3.81, 7.78], [9.63, 5.11, 3.06], [2.26, 4.25, 0.3], [7.41, 4.61, 1.63], [3.53, 6.59, 7.44], [0.64, 7.01, 4.43], [8.9, 6.14, 7.82], [0.5, 2.46, 4.1], [2.42, 9.29, 1.72], [3.48, 1.14, 7.29], [5.35, 2.88, 0.1], [5.9, 5.88, 7.04], [0.22, 7.0, 1.19], [0.46, 2.75, 6.52], [1.89, 1.47, 1.5], [8.38, 7.49, 2.66], [4.45, 1.19, 2.19], [8.05, 6.12, 5.26], [9.21, 8.29, 5.44], [10.13, 3.1, 1.42], [5.84, 8.21, 0.66], [3.2, 2.92, 5.29], [2.9, 5.42, 5.38], [9.1, 1.24, 3.45], [5.39, 4.28, 4.81], [8.58, 3.33, 6.95], [10.32, 0.3, 1.05], [3.03, 1.3, 9.76], [2.46, 8.45, 5.48], [8.44, 0.48, 9.32], [5.19, 6.31, 2.11], [6.25, 0.09, 7.98], [0.56, 0.6, 9.14], [4.45, 4.58, 8.77], [0.38, 5.23, 6.23], [2.02, 0.03, 4.15], [5.8, 8.03, 8.6], [8.61, 8.71, 8.18], [1.19, 5.98, 8.55], [4.75, 7.08, 4.78], [0.48, 8.2, 7.59], [8.32, 7.63, 10.51], [6.53, 10.01, 3.42], [9.92, 5.17, 10.07], [4.62, 0.5, 4.99]], "Ti": [[10.21, 9.87, 7.99], [5.3, 6.3, 8.95], [4.87, 7.61, 6.41], [8.15, 7.63, 6.6], [6.31, 10.25, 5.13], [2.69, 5.09, 9.27], [2.9, 10.35, 5.89], [9.36, 6.72, 4.06], [6.89, 3.71, 0.03]]}}, "density": {"method": "The volume that VASP's r²SCAN+rVV10 gave after the learned potential's quench.", "known_error": "It was 4% from the measured density (root mean square) in 45 oxide glasses and dense films.", "g_per_cm3": 8.2}, "thermal_conductivity": {"method": "Calculated by the harmonic theory of Allen and Feldman, in r²SCAN+rVV10 without spin, by our plane-wave PAW DFT code. That relaxed the cell's atoms again at its volume, to 0.003 eV/Å, and found its force constants by perturbation theory, at 500 eV and Γ. They were interpolated to 4×4×4 wavevectors, with the long-ranged forces of the Born charges. A mode's diffusivity sums its couplings to the others by the heat flux, and we gave that sum's delta function a Gaussian's standard deviation of 1.2 meV, which is four spacings of the lower half of the modes. The modes have Bose–Einstein statistics, and the structure is frozen at every temperature. Anharmonicity, the long free paths of sound waves, any electrons' heat and a film's interfaces are left out.", "known_error": "It usually reads low, and it failed its check on films. For about 55 bulk oxide glasses at room temperature, it gave a median 0.8 of the measured value, and 0.65 to 1.1 for eight in ten. About a quarter of those were measured as diffusivities, which we multiplied by our own heat capacities. For 19 oxide and nitride films the median was 0.8 too, but that range was 0.5 to 1.6, and it predicted the changes between one laboratory's films no better than assuming none. In–Zn and In–Ga–Zn oxides read 0.45 to 0.75, and no oxide of Hf or Zr could be checked. Other temperatures are nearly unchecked, and the cold values can be much lower still, as Si₃N₄'s was at 100 K.", "at_300_k_w_per_m_k": 0.939, "along_x_y_and_z_at_300_k_w_per_m_k": [0.924, 0.914, 0.979], "by_temperature_w_per_m_k": {"100 K": 0.432, "150 K": 0.615, "200 K": 0.758, "250 K": 0.863, "300 K": 0.939, "400 K": 1.04, "500 K": 1.09, "600 K": 1.12}}, "dielectric_response": {"method": "Perturbation theory in r²SCAN+rVV10 by our DFT code, on a shifted 2×2×2 mesh, with the ions' part from the harmonic modes at Γ. One soft mode can dominate that part in a cell.", "known_error": "These weren't themselves checked against measurements. In 356 oxide cells both constants were a median 2% above those of a method in VASP, whose static constant erred by about 25% against measured oxides. That one was 1.6 to 1.8 times too high for five of nine films with much La or Zr, and only 0.4 to 0.6 of the four highest measured constants, those of Nb₂O₅, SrTa₂O₆, LaLuO₃ and a bismuth borate.", "electronic_dielectric_constant": 4.76, "static_dielectric_constant": 22.9, "mean_born_charges_e": {"Hf": 5.15, "O": -2.53, "Ti": 4.79}}, "run_times": ["r²SCAN+rVV10 relaxation, perturbation theory with a field and Allen–Feldman sums in our DFT code (99 atoms): 784 s on 16 vCPUs (AMD EPYC)."]}